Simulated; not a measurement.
{"formula": "CaTaVIr2", "space_group": "I-4m2", "property": "Bader charges", "method": {"name": "r²SCAN, with Bader's analysis of the density", "program": "our DFT code", "known_error": "In our tests on over 100 crystals, our DFT code's and VASP's mean charges of an element differed by 0.01 e in the median, and by about 0.3 e at most, in perchlorates, where our DFT code's match a calculation with all the electrons."}, "notes": ["A Bader charge is not an oxidation state: in a salt it's usually smaller, and in an alloy it also counts how the atoms share the space.", "Our own script averages the atoms' charges, and gives any maximum of the density on a bond between two like atoms of a non-metal or metalloid to those atoms.", "Electrons between the atoms, as in an electride, count as an atom's unless the density has a maximum there.", "The values leave out spin–orbit coupling."], "values": {"mean_charges_e": {"Ca": 1.41, "Ta": 1.28, "V": 1.11, "Ir": -1.9}, "mean_basin_volumes_Å3": {"Ca": 13.4, "Ta": 15.7, "V": 11.6, "Ir": 28.2}}, "structure": {"cell": {"a": 4.321, "c": 10.387}, "sites": [["Ca", "2a", 0, 0, 0], ["Ta", "2c", 0, 0.5, 0.25], ["V", "2d", 0, 0.5, 0.75], ["Ir", "4e", 0, 0, 0.3748]], "relaxed_in": "r²SCAN", "starting_structure": "a calculated one from the Alexandria database"}, "ground_state": {"method": "r²SCAN", "program": "our DFT code", "energy_above_hull_meV_per_atom": 77, "magnetic_order": "none"}, "run_times": {"this_property": ["Our DFT code, r²SCAN single point with Bader charges (5 atoms, 864 k-points): 20 s on 4 vCPUs (AMD EPYC)."]}}